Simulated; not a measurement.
{"formula": "MgMoTeO6", "space_group": "P2_12_12", "property": "Seebeck coefficient against doping and temperature", "of": {"carriers": "electrons"}, "method": {"name": "Boltzmann equation at a constant relaxation time, on HSE06's bands with spin–orbit coupling, as our own script fitted them to its levels and r²SCAN's", "program": "The DFT code and BoltzTraP2 26.3.1", "known_error": "In our only tests with gaps over 1 eV in r²SCAN, on three oxides and TiCoSb, whose gaps reach 2.2 eV, it fell short of all 14 measured coefficients, typically by a third. Our checks add no k-points between the lines that a note describes, so a value can occasionally be off by several times what they show, above all where many bands cross near an edge, as in a supercell."}, "notes": ["Each mass is that of one parabolic band with as many electrons and the same conductivity or Seebeck coefficient.", "While one sign of carrier conducts, the coefficient depends on how the relaxation time changes with energy, and not on its length. The second set of values has scattering in proportion to the density of states, which in doped crystals missed measurements by more, nearly always falling short, and sometimes had the wrong sign.", "Doping only moves the Fermi level in the static crystal's bands, which is crude at 10²¹ per cm³. Phonon drag and polarons are left out, and whether the crystal can be so doped or so heated isn't calculated.", "The remaining notes are on the crystal's structure and ground state.", "In a wide-gap oxide of Ti, V, Nb, Ta, Mo or W, the gap in r²SCAN+rVV10 is typically 0 to 15% below the measured edge of absorption, by our tests."], "caution": "Some of these results are doubtful; see the notes after them.", "values": {"net_doping_per_cm3": [1e+18, 1e+19, 1e+20, 1e+21], "seebeck_coefficient_microvolt_per_K": {"300 K": [-649, -451, -256, -90], "600 K": [-734, -536, -339, -155], "900 K": [-779, -580, -383, -190]}, "seebeck_coefficient_with_scattering_by_density_of_states_microvolt_per_K": {"300 K": [-596, -399, -214, -49], "600 K": [-682, -484, -288, -104], "900 K": [-729, -530, -333, -143]}, "seebeck_coefficient_by_axis_microvolt_per_K": {"a": {"300 K": [-647, -449, -254, -82], "600 K": [-725, -527, -330, -144], "900 K": [-769, -570, -372, -180]}, "b": {"300 K": [-657, -459, -264, -100], "600 K": [-748, -550, -353, -169], "900 K": [-792, -594, -396, -202]}, "c": {"300 K": [null, null, -188, -107], "600 K": [-702, -504, -311, -152], "900 K": [-765, -566, -370, -186]}}, "conductivity_over_relaxation_time_1e18_per_ohm_m_s": {"300 K": [0.016, 0.16, 1.6, 16], "600 K": [0.015, 0.15, 1.5, 15], "900 K": [0.014, 0.14, 1.4, 13]}, "conductivity_over_relaxation_time_by_axis_1e18_per_ohm_m_s": {"a": {"300 K": [0.03, 0.29, 2.9, 28], "600 K": [0.027, 0.27, 2.7, 24], "900 K": [0.023, 0.23, 2.3, 21]}, "b": {"300 K": [0.018, 0.18, 1.8, 19], "600 K": [0.019, 0.19, 1.9, 19], "900 K": [0.018, 0.18, 1.8, 18]}, "c": {"300 K": [null, null, 0.11, 0.62], "600 K": [0.0008, 0.008, 0.077, 0.64], "900 K": [0.00065, 0.0065, 0.064, 0.58]}}, "fermi_level_above_the_conduction_band_bottom_eV": {"300 K": [-0.13, -0.07, 0.0, 0.11], "600 K": [-0.31, -0.19, -0.07, 0.08], "900 K": [-0.52, -0.34, -0.16, 0.04]}, "conductivity_mass_in_electron_masses": {"300 K": [1.7, 1.7, 1.7, 1.8], "600 K": [1.8, 1.8, 1.8, 1.9], "900 K": [2.0, 2.0, 2.0, 2.1]}, "seebeck_mass_in_electron_masses": {"300 K": [3.3, 3.3, 3.3, 3.2], "600 K": [3.2, 3.2, 3.2, 3.2], "900 K": [3.0, 3.0, 3.0, 2.9]}, "highest_power_factor_over_relaxation_time_1e10_W_per_m_K2_s": {"300 K": 14, "600 K": 35, "900 K": 47}, "doping_at_that_power_factor_per_cm3": {"300 K": 4e+20, "600 K": 1e+21, "900 K": 1e+21}, "seebeck_coefficient_at_that_power_factor_microvolt_per_K": {"300 K": -147, "600 K": -155, "900 K": -190}, "gap_of_these_bands_eV": 4.16}, "structure": {"cell": {"a": 5.02, "b": 5.255, "c": 8.816}, "sites": [["Mg", "2a", 0, 0, 0.0317], ["Mo", "2b", 0, 0.5, 0.6889], ["Te", "2b", 0, 0.5, 0.2465], ["O", "4c", 0.1492, 0.2831, 0.5721], ["O", "4c", 0.2233, 0.671, 0.1065], ["O", "4c", 0.2346, 0.1733, 0.2068]], "relaxed_in": "r²SCAN+rVV10", "starting_structure": "a measured one from the Crystallography Open Database"}, "ground_state": {"method": "r²SCAN+rVV10", "program": "dft", "energy_above_hull_meV_per_atom": 11, "magnetic_order": "none"}, "notes_on_the_results": {"notes": ["The bands are r²SCAN's, corrected by a fit to HSE06's own levels at 38 k-points. Near the edges the fit misses a point that is left out of it by about 5 meV, on average.", "The bands have a gap of 4.16 eV, against a gap of 3.31 eV in r²SCAN with spin–orbit coupling.", "Within 0.3 eV of their bottom, the conduction bands have minima at the zone-boundary point k = (0.5, 0, 0.5) (one valley), at the zone-boundary point k = (0.5, 0, 0.5) (one valley, 0.02 eV higher) and at the zone-boundary point k = (0, 0.5, 0.5) (one valley, shared by 2 bands, 0.12 eV higher). Here k is in the reciprocal axes of the conventional cell. Valleys with a barrier of under 15 meV between them count as one. Where two bands cross, the interpolation can make the crossing look like a valley.", "The sums count the calculated bands' states within 1.2 eV of the band edges, with BoltzTraP2's limit on the Fermi function's argument (fd._FD_XMAX) set to 60. For the second set, our script finds the mean squared velocity at each energy in bins of 0.005 meV, on up to eight randomly shifted k-meshes.", "BoltzTraP2 interpolated the bands from 545 k-points that symmetry leaves distinct, and misses further points near the edges by about 2 meV. The crystal's lattice planes lie up to 8.8 Å apart, so each k-point near a band edge was put on a line of 12 across the zone, at right angles to those planes. As a check, the sums were repeated with lines of half as many, and with a Fourier series that is smoother from one line to the next, each time with other random shifts. That changes the given tables of Seebeck coefficients and conductivities by 5% or less, with a coefficient's size taken as at least 86 μV/K and at most 500. Any that it changes by over 5%, or doesn't give, is null, as is an axis's coefficient wherever its conductivity is. So is any mass or power factor that rests on one, or itself changes by over 10%, or whose best doping isn't settled.", "The values without an axis are for grains of all orientations side by side. It can conduct under 5% as well along c as it does at best, so the coefficient there is of little use.", "The highest power factor is sought among the dopings of 10¹⁷ to 10²¹ per cm³ that give the coefficient the carriers' own sign, and leave the Fermi level within 0.5 eV of the gap. At 600 and 900 K it is still rising at one of those limits."]}, "run_times": {"this_property": ["r²SCAN single point, 2 runs (18 atoms): 19 s (48 k-points) and 27 s (150 k-points) on 4 vCPUs (AMD EPYC).", "r²SCAN single point with band energies (18 atoms, 48 k-points, bands at 72 k-points): 12 s on 16 vCPUs (AMD EPYC).", "r²SCAN single point with band energies, 2 runs (18 atoms, 48 k-points): 19 s (bands at 27 k-points) and 22 s (bands at 35 k-points) on 4 vCPUs (AMD EPYC).", "r²SCAN+SOC single point with band energies, 10 runs (18 atoms, 48 k-points): from 21 s (bands at 6 k-points) to 71 s (bands at 85 k-points) on 16 vCPUs, summing to 7.7 min.", "Gaussian-process model of a hybrid's correction to the bands, 3 runs: 2 s each on 4 vCPUs, summing to 6 s.", "HSE06+SOC single point with band energies, 2 runs (18 atoms, 18 k-points, light settings): 4.5 min (bands at 12 k-points) and 5.7 min (bands at 18 k-points) on 16 vCPUs (AMD EPYC).", "BoltzTraP2, band interpolation and Boltzmann transport, 3 runs (18 atoms, 24 bands): from 42 s to 49 s (both of those: 545 irreducible k-points) on 4 vCPUs (Intel Xeon), summing to 2.2 min.", "BoltzTraP2, band interpolation and search for valleys (18 atoms, 24 bands, 211 irreducible k-points): 4 s on 4 vCPUs (Intel Xeon).", "Together these used 5.1 vCPU-hours."]}}